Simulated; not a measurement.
{"formula": "Gd2GeO5", "space_group": "Pnma", "property": "phonon spectrum", "method": {"name": "harmonic phonons by finite displacements in r²SCAN", "program": "The DFT code for the forces and phonopy 4.13 for the interpolation, with our own scripts for the force constants and sums", "known_error": "In our tests of r²SCAN on magnetic insulators, mostly with a U, the highest optical frequency at Γ, without any longitudinal shift, was typically 1% from the measured one and at worst 35% (17 crystals), and the entropy, which lacks the spins' part, up to 22% too low (4)."}, "notes": ["The force constants are from frozen waves at 8 distinct wavevectors, on a superlattice that is at least 7 Å across.", "Its magnetic state has less symmetry than its space group, as has any distortion that comes with it, which can split modes, and where it makes two kinds of one named point, the softer is listed.", "The LO–TO splitting is from Born charges and ε∞ found by perturbation theory with PBEsol, on the crystal as relaxed in PBEsol, so the longitudinal modes and the highest frequency are less sure than the rest.", "The optical frequencies at Γ are without the shift of the longitudinal modes.", "On a superlattice under 10 Å across the displacements may be off by 5% or more, since it has few of the long waves on which they rest.", "The sums over the modes are given whether or not the crystal survives to each temperature, and leave out anharmonicity, thermal expansion and the spins' part.", "The forces are those of its calculated ferrimagnetic order at 0 K.", "An instability between the calculated wavevectors could be missed, as could a weak one to a uniform strain.", "The Debye temperature is that of a Debye spectrum with the same mean frequency, and can lie far from the usual one, which rests on the sound waves.", "The dispersion's lines are in the reciprocal axes of the conventional cell, and run from Γ up to the wave that doubles the primitive cell. A point with * is interpolated, which is least sure for the lowest branches, and can make a real mode imaginary. At ζ = 0 the longitudinal modes have their shift for that direction. On a superlattice under 10 Å across, a low mode with * can be off by half or more, as one was in our test of HfVGe. The moments make some equivalent directions unlike. Each line is only one of those, and its indices don't say which. Only the lowest and the highest modes are listed, and … stands for the rest.", "Wavevectors q are in the reciprocal axes of the conventional cell.", "The remaining notes are on the crystal's structure and ground state.", "The gap in r²SCAN is typically 20 to 30% too narrow, by our tests.", "r²SCAN can choose the wrong magnetic order, or give one to a crystal that really has none."], "caution": "The crystal's structure or ground state is in some doubt; see the notes after the results.", "structure": {"cell": {"a": 10.435, "b": 3.758, "c": 11.086}, "sites": [["Gd", "4c", 0.1028, 0.25, 0.2181], ["Gd", "4c", 0.1368, 0.25, 0.5555], ["Ge", "4c", 0.1816, 0.25, 0.8754], ["O", "4c", 0.0186, 0.25, 0.841], ["O", "4c", 0.2232, 0.25, 0.033], ["O", "4c", 0.2652, 0.25, 0.7313], ["O", "4c", 0.268, 0.25, 0.3779], ["O", "4c", 0.4905, 0.25, 0.104]], "relaxed_in": "r²SCAN", "starting_structure": "a guess, made by putting other elements into another crystal's structure, and relaxing or resizing it with learned potentials"}, "values": {"has_imaginary_modes": false, "highest_frequency_cm-1": 824, "optical_frequencies_at_gamma_cm-1": [69, 70, 75, 82, 82, 88, 92, 94, 103, 106, 107, 108, 110, 115, 117, 126, 132, 134, 138, 141, 145, 146, 154, 159, 164, 180, 183, 188, 196, 210, 217, 218, 226, 232, 236, 237, 247, 258, 275, 280, 281, 283, 289, 298, 298, 305, 316, 317, 332, 342, 347, 355, 358, 359, 365, 368, 373, 375, 383, 385, 385, 395, 424, 426, 437, 445, 446, 447, 460, 460, 473, 483, 501, 505, 509, 523, 530, 624, 625, 626, 626, 632, 636, 644, 667, 675, 692, 714, 717, 776, 794, 796, 814], "highest_longitudinal_frequency_at_gamma_cm-1": 824, "frequencies_at_zone_boundary_cm-1": {"q = (0, 0, 1/2)": [43, 43, 50, 50, 69, 69, 84, 84, 95, 95, 97, 97, 105, 105, 109, 109, 116, 116, 132, 132, 132, 132, 144, 144, 152, 152, 158, 158, 180, 180, 194, 194, 219, 219, 224, 224, 228, 228, 250, 250, 269, 269, 279, 279, 293, 293, 298, 298, 302, 302, 341, 341, 343, 343, 356, 356, 369, 369, 370, 370, 381, 381, 387, 387, 407, 407, 439, 439, 453, 453, 454, 454, 474, 474, 502, 502, 518, 518, 525, 525, 625, 625, 626, 626, 635, 635, 669, 669, 700, 700, 724, 724, 781, 781, 811, 811], "q = (1/2, 0, 0)": [46, 46, 54, 54, 69, 69, 83, 83, 88, 88, 89, 89, 98, 98, 114, 114, 116, 116, 133, 133, 137, 137, 140, 140, 157, 157, 158, 158, 176, 176, 197, 197, 219, 219, 223, 223, 237, 237, 243, 243, 269, 269, 277, 277, 292, 293, 300, 300, 312, 312, 330, 331, 336, 336, 359, 359, 368, 368, 370, 370, 380, 380, 399, 399, 423, 423, 430, 430, 446, 446, 460, 460, 477, 477, 498, 499, 508, 508, 530, 530, 625, 625, 626, 626, 639, 639, 668, 668, 682, 682, 714, 714, 788, 788, 823, 823], "q = (1/2, 0, 1/2)": [48, 48, 64, 64, 66, 66, 78, 78, 92, 92, 104, 104, 107, 107, 109, 109, 114, 114, 126, 126, 138, 138, 140, 140, 148, 148, 158, 158, 181, 181, 196, 196, 220, 220, 221, 221, 235, 235, 245, 245, 270, 270, 279, 280, 289, 289, 293, 293, 308, 308, 338, 338, 342, 342, 360, 360, 368, 368, 372, 372, 380, 380, 394, 394, 414, 414, 428, 428, 453, 453, 454, 454, 475, 475, 502, 502, 516, 516, 525, 525, 625, 625, 626, 626, 641, 641, 669, 669, 696, 696, 705, 705, 787, 787, 820, 820], "q = (0, 1/2, 1/2)": [82, 82, 97, 97, 100, 100, 108, 108, 111, 111, 115, 115, 123, 123, 130, 130, 154, 154, 160, 160, 168, 168, 176, 176, 184, 184, 192, 192, 228, 228, 230, 230, 236, 236, 246, 246, 253, 253, 260, 260, 265, 265, 274, 274, 283, 283, 288, 288, 312, 312, 318, 318, 332, 332, 343, 343, 346, 346, 360, 360, 389, 389, 393, 393, 429, 429, 431, 431, 449, 449, 463, 463, 470, 470, 475, 475, 521, 521, 532, 532, 570, 570, 577, 577, 660, 660, 669, 669, 716, 716, 723, 723, 763, 763, 768, 768], "q = (0, 1/2, 0)": [82, 82, 90, 90, 97, 97, 111, 111, 113, 113, 117, 117, 117, 117, 133, 133, 154, 154, 161, 161, 170, 170, 175, 175, 183, 183, 198, 198, 225, 225, 231, 231, 237, 237, 247, 247, 253, 253, 259, 259, 264, 264, 278, 278, 283, 283, 285, 285, 317, 317, 323, 323, 334, 334, 334, 334, 354, 354, 356, 356, 384, 384, 396, 396, 422, 422, 428, 428, 451, 451, 464, 464, 468, 468, 473, 473, 530, 530, 542, 542, 560, 560, 575, 575, 660, 660, 667, 667, 716, 716, 723, 723, 763, 763, 768, 768], "q = (1/2, 1/2, 0)": [90, 90, 90, 90, 100, 100, 100, 100, 113, 113, 113, 113, 127, 127, 127, 128, 153, 153, 153, 153, 179, 179, 179, 179, 187, 187, 187, 187, 232, 232, 232, 232, 238, 238, 238, 238, 258, 258, 258, 258, 268, 268, 268, 268, 284, 284, 284, 284, 321, 321, 321, 321, 335, 335, 335, 335, 355, 355, 355, 355, 389, 389, 389, 389, 424, 424, 424, 424, 456, 456, 456, 456, 471, 471, 471, 471, 538, 538, 538, 538, 567, 567, 567, 567, 664, 664, 664, 664, 719, 719, 719, 719, 766, 766, 766, 766], "q = (1/2, 1/2, 1/2)": [90, 90, 90, 90, 103, 103, 103, 103, 114, 114, 114, 114, 125, 125, 125, 125, 155, 155, 155, 155, 175, 175, 175, 175, 185, 185, 185, 185, 230, 230, 230, 230, 240, 240, 240, 240, 259, 259, 259, 259, 268, 268, 268, 268, 286, 286, 286, 286, 315, 315, 315, 315, 337, 337, 337, 337, 355, 355, 355, 355, 389, 389, 389, 389, 430, 430, 430, 430, 454, 454, 454, 454, 473, 473, 473, 473, 528, 528, 528, 528, 573, 573, 573, 573, 664, 664, 664, 664, 719, 719, 719, 719, 766, 766, 766, 766]}, "dispersion_cm-1": {"(ζ, 0, 0)": {"ζ = 0": [0, 0, 0, 69, 70, 75, 82, 82, 88, 92, 95, 103, 106, 107, 108, 110, 115, "…", 721, 776, 796, 814, 824], "ζ = 1/4*": [24, 28, 42, 66, 69, 75, 75, 85, 85, 89, 89, 102, 103, 105, 110, "…", 719, 780, 794, 818, 824], "ζ = 1/2": [46, 46, 54, 54, 69, 69, 83, 83, 88, 88, 89, 89, 98, 98, 114, 114, 116, 116, 133, 133, 137, 137, 140, 140, 157, 157, 158, 158, "…", 682, 714, 714, 788, 788, 823, 823]}, "(0, ζ, 0)": {"ζ = 0": [0, 0, 0, 69, 70, 75, 82, 82, 88, 92, 94, 103, 106, 107, 108, 110, 115, "…", 717, 776, 794, 796, 814], "ζ = 1/4*": [64, 69, 79, 83, 85, 88, 95, 97, 100, 101, 106, 108, 119, 121, 121, "…", 723, 772, 777, 777, 784], "ζ = 1/2": [82, 82, 90, 90, 97, 97, 111, 111, 113, 113, 117, 117, 117, 117, 133, 133, 154, 154, 161, 161, 170, 170, 175, 175, 183, 183, 198, 198, 225, 225, "…", 667, 667, 716, 716, 723, 723, 763, 763, 768, 768]}, "(0, 0, ζ)": {"ζ = 0": [0, 0, 0, 69, 70, 75, 82, 82, 88, 92, 94, 103, 106, 107, 108, 110, 115, "…", 718, 776, 794, 796, 818], "ζ = 1/4*": [22, 26, 40, 62, 69, 70, 78, 90, 91, 92, 93, 105, 107, 108, 108, "…", 722, 777, 787, 804, 817], "ζ = 1/2": [43, 43, 50, 50, 69, 69, 84, 84, 95, 95, 97, 97, 105, 105, 109, 109, 116, 116, 132, 132, 132, 132, 144, 144, 152, 152, 158, 158, 180, 180, "…", 700, 700, 724, 724, 781, 781, 811, 811]}}, "density_of_states": {"bin_width_cm-1": 50, "percent_of_modes": [1, 8, 12, 10, 9, 8, 9, 10, 5, 5, 5, 3, 2, 4, 3, 4, 1]}, "mean_frequency_cm-1": 340, "mean_frequency_by_element_cm-1": {"Gd": 138, "Ge": 284, "O": 433}, "debye_temperature_of_the_mean_frequency_K": 653, "widest_gap_cm-1": 36, "branch_groups": [{"branches": 92, "range_cm-1": [0, 727], "kinetic_energy_percent": {"O": 61, "Gd": 26, "Ge": 13}}, {"branches": 4, "range_cm-1": [763, 824], "kinetic_energy_percent": {"O": 90}}], "zero_point_energy_meV_per_atom": 63.3, "vibrational_free_energy_meV_per_atom": {"50 K": 63, "100 K": 61, "200 K": 51, "298 K": 34, "600 K": -57, "1000 K": -233}, "vibrational_entropy_J_per_K_mol_atoms": {"50 K": 1.5, "100 K": 5.4, "200 K": 13.7, "298 K": 20.8, "600 K": 35.9, "1000 K": 48.1}, "isochoric_heat_capacity_J_per_K_mol_atoms": {"50 K": 3.3, "100 K": 8.5, "200 K": 15.7, "298 K": 19.5, "600 K": 23.2, "1000 K": 24.3}, "isochoric_specific_heat_at_298_K_J_per_g_K": 0.333, "mean_on_site_force_constant_N_per_m": {"Gd": 219, "Ge": 476, "O": 205}, "rms_displacement_along_one_axis_at_298_K_Å": {"Gd": 0.066, "Ge": 0.062, "O": 0.079}, "rms_displacement_along_one_axis_at_0_K_Å": {"Gd": 0.031, "Ge": 0.034, "O": 0.055}, "rms_displacement_by_axis_at_298_K_Å": {"Gd": {"a": 0.068, "b": 0.06, "c": 0.068}, "Ge": {"a": 0.06, "b": 0.067, "c": 0.057}, "O": {"a": 0.081, "b": 0.073, "c": 0.084}}}, "ground_state": {"method": "r²SCAN", "program": "dft", "energy_above_hull_meV_per_atom": 7, "magnetic_order": "ferrimagnetic", "kind_of_order_is_decided_in_this_method": false}, "notes_on_the_results": {"notes": ["The zone's boundary is listed only where a wave doubles the cell. The softest mode there has 67% of its kinetic energy on Gd, 16% on O and 16% on Ge, and moves the atoms mostly along a.", "The remaining notes are on the crystal's structure and ground state.", "The crystal lies 7 meV per atom above another structure of this formula, one from the Materials Project in space group P2_1/c.", "The magnetic order is undecided, since the lowest states are too close to rank with confidence.", "The gap depends on the order: in r²SCAN and on the same k-points, another state, with opposed spins and no net moment, has a gap that is 0.06 eV wider."]}, "run_times": {"this_property": ["r²SCAN single point, 513 runs (spin-polarised): from 37 s (32 atoms, 32 k-points) to 5.3 min (64 atoms, 16 k-points) on 16 vCPUs, summing to 13 h.", "PBEsol single point (32 atoms, 24 k-points, spin-polarised): 65 s on 4 vCPUs (AMD EPYC).", "PBEsol single point (32 atoms, 90 k-points, spin-polarised): 63 s on 16 vCPUs (AMD EPYC).", "PBEsol relaxation (32 atoms, 24 k-points, spin-polarised, 5 steps): 36 s on 16 vCPUs (AMD EPYC).", "PBEsol single point with band energies, 2 runs (32 atoms, 90 k-points, spin-polarised): 1.7 min (bands at 41 k-points) and 3.8 min (bands at 56 k-points) on 16 vCPUs.", "PBEsol DFPT permittivity and Born charges with their ground state (32 atoms, 24 k-points, 36-point k-mesh for the field's response in a reduced basis, spin-polarised): 9.4 min on 16 vCPUs (AMD EPYC).", "phonopy, phonon spectrum and thermal properties from given force constants (32 atoms): 25 s on 4 vCPUs (Intel Xeon).", "phonopy, phonon density of states from given force constants (32 atoms): 7 s on 4 vCPUs (Intel Xeon).", "phonopy, phonon dispersion from given force constants (32 atoms): 2 s on 4 vCPUs (Intel Xeon).", "Together these used 205 vCPU-hours."]}}